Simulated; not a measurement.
{"material": "amorphous Lu₅₀Ta₅₀ oxide", "nominal_atomic_percent": {"Lu": 16.67, "O": 66.67, "Ta": 16.67}, "how_its_cells_were_made": "The learned potential PET-MAD-S 1.6 cooled 6 melts of about 102 atoms (starting temperature 4200 to 4500 K) at 93 to 99 K/ps, with its pressure corrected to DFT's, to 45% of their starting temperature, and then to 300 K in a few ps. VASP, in r²SCAN+rVV10 without spin, then relaxed each glass's atoms and volume at 0 K. Springs kept the hot anions from pairing. So fast a quench leaves more disorder than a real glass has, and the composition may really crystallise or unmix.", "cell": "Number 4 of 6. One cell's values scatter about the glass's.", "atoms_in_the_cell": {"Lu": 17, "O": 68, "Ta": 17}, "structure": {"method": "A learned potential's quench, last relaxed in r²SCAN+rVV10 by our DFT code.", "cubic_cell_side_angstrom": 11.048, "positions_angstrom": {"Lu": [[7.28, 1.53, 3.3], [5.33, 0.83, 8.34], [4.34, 1.09, 5.26], [3.54, 5.57, 9.29], [7.52, 7.87, 4.98], [2.08, 3.03, 11.03], [10.33, 10.01, 4.26], [10.5, 5.1, 7.65], [0.23, 2.74, 2.86], [9.19, 4.15, 0.61], [2.26, 10.16, 6.31], [10.08, 6.67, 2.81], [6.38, 5.25, 3.36], [5.41, 8.82, 7.97], [2.06, 10.88, 2.19], [6.58, 3.32, 6.25], [0.14, 1.63, 6.68]], "O": [[5.35, 4.73, 10.17], [8.93, 2.26, 1.98], [6.54, 1.09, 5.56], [2.13, 9.85, 8.47], [6.26, 1.5, 1.43], [8.76, 0.48, 4.54], [2.79, 3.45, 9.02], [3.66, 8.56, 5.15], [2.27, 1.77, 3.0], [7.62, 3.04, 10.54], [9.03, 0.87, 10.26], [0.23, 8.47, 9.61], [8.42, 8.63, 0.02], [7.54, 3.49, 4.24], [5.45, 9.17, 1.45], [6.11, 7.47, 6.54], [9.83, 3.68, 9.24], [8.27, 10.76, 1.7], [10.97, 10.48, 0.29], [4.17, 5.12, 2.86], [9.18, 1.16, 7.4], [4.01, 10.67, 3.57], [10.89, 7.86, 4.41], [7.01, 7.04, 1.73], [1.21, 6.71, 2.66], [4.77, 9.98, 9.73], [10.99, 2.61, 0.65], [6.99, 2.26, 8.12], [6.92, 10.41, 7.71], [1.4, 8.14, 6.47], [4.4, 6.75, 0.77], [4.38, 10.57, 6.82], [3.96, 3.08, 1.18], [2.68, 9.54, 0.57], [9.92, 4.53, 2.79], [2.36, 5.27, 0.09], [4.93, 1.89, 10.04], [3.69, 7.42, 7.58], [8.69, 9.38, 5.89], [1.87, 4.22, 2.34], [8.3, 6.05, 4.18], [2.95, 7.66, 9.87], [6.59, 9.4, 3.63], [5.48, 7.16, 4.13], [3.25, 7.86, 2.69], [10.57, 5.5, 5.54], [5.59, 5.02, 5.45], [2.2, 0.89, 11.04], [4.66, 2.42, 6.98], [10.3, 6.33, 0.57], [9.49, 6.78, 8.54], [2.78, 6.23, 4.94], [5.14, 2.44, 3.69], [3.74, 5.01, 7.14], [5.76, 7.53, 9.86], [6.62, 4.5, 1.35], [8.88, 8.52, 2.95], [8.63, 4.08, 6.63], [10.97, 0.48, 2.59], [0.24, 10.77, 5.93], [1.56, 9.66, 3.92], [0.96, 3.6, 7.08], [8.09, 5.91, 10.52], [3.04, 3.4, 5.03], [10.46, 2.76, 4.83], [2.36, 1.37, 6.49], [0.48, 0.94, 8.87], [1.27, 6.04, 8.49]], "Ta": [[9.71, 0.77, 1.03], [8.61, 2.28, 9.09], [1.73, 7.75, 4.33], [2.81, 5.96, 1.78], [3.48, 3.27, 3.21], [9.34, 4.33, 4.83], [1.21, 10.76, 9.97], [2.83, 3.29, 7.08], [5.71, 2.83, 0.34], [4.2, 8.7, 10.97], [7.49, 8.95, 1.74], [8.06, 0.06, 6.31], [4.42, 6.5, 5.91], [4.68, 8.9, 3.48], [6.32, 6.1, 0.02], [1.7, 7.84, 8.35], [9.67, 7.44, 10.23]]}}, "density": {"method": "The volume that VASP's r²SCAN+rVV10 gave after the learned potential's quench.", "known_error": "It was 4% from the measured density (root mean square) in 45 oxide glasses and dense films.", "g_per_cm3": 8.79}, "thermal_conductivity": {"method": "Calculated by the harmonic theory of Allen and Feldman, in r²SCAN+rVV10 without spin, by our plane-wave PAW DFT code. That relaxed the cell's atoms again at its volume, to 0.003 eV/Å, and found its force constants by perturbation theory, at 500 eV and Γ. They were interpolated to 4×4×4 wavevectors, with the long-ranged forces of the Born charges. A mode's diffusivity sums its couplings to the others by the heat flux, and we gave that sum's delta function a Gaussian's standard deviation of 1 meV, which is four spacings of the lower half of the modes. The modes have Bose–Einstein statistics, and the structure is frozen at every temperature. Anharmonicity, the long free paths of sound waves, any electrons' heat and a film's interfaces are left out.", "known_error": "It usually reads low, and it failed its check on films. For about 55 bulk oxide glasses at room temperature, it gave a median 0.8 of the measured value, and 0.65 to 1.1 for eight in ten. About a quarter of those were measured as diffusivities, which we multiplied by our own heat capacities. For 19 oxide and nitride films the median was 0.8 too, but that range was 0.5 to 1.6, and it predicted the changes between one laboratory's films no better than assuming none. In–Zn and In–Ga–Zn oxides read 0.45 to 0.75, and no oxide of Hf or Zr could be checked. Other temperatures are nearly unchecked, and the cold values can be much lower still, as Si₃N₄'s was at 100 K.", "at_300_k_w_per_m_k": 0.703, "along_x_y_and_z_at_300_k_w_per_m_k": [0.711, 0.676, 0.723], "by_temperature_w_per_m_k": {"100 K": 0.361, "150 K": 0.486, "200 K": 0.582, "250 K": 0.652, "300 K": 0.703, "400 K": 0.768, "500 K": 0.804, "600 K": 0.826}}, "dielectric_response": {"method": "Perturbation theory in r²SCAN+rVV10 by our DFT code, on a shifted 2×2×2 mesh, with the ions' part from the harmonic modes at Γ. One soft mode can dominate that part in a cell.", "known_error": "These weren't themselves checked against measurements. In 356 oxide cells both constants were a median 2% above those of a method in VASP, whose static constant erred by about 25% against measured oxides. That one was 1.6 to 1.8 times too high for five of nine films with much La or Zr, and only 0.4 to 0.6 of the four highest measured constants, those of Nb₂O₅, SrTa₂O₆, LaLuO₃ and a bismuth borate.", "electronic_dielectric_constant": 4.22, "static_dielectric_constant": 21.3, "mean_born_charges_e": {"Lu": 3.89, "O": -2.43, "Ta": 5.82}}, "run_times": ["r²SCAN+rVV10 relaxation, perturbation theory with a field and Allen–Feldman sums in our DFT code (102 atoms): 754 s on 16 vCPUs (AMD EPYC)."]}